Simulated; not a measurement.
{"formula": "ZnInAlO4", "space_group": "Cmcm", "property": "doping limits", "method": {"name": "r²SCAN supercells of the charged native defects, at one k-point, corrected for their size, and set against HSE06's band edges", "program": "VASP 6.6.1, with our DFT code for the band edges and the permittivity, and pydefect 0.10.1 for the correction", "known_error": "Where two crystals' limits differed by 0.75 eV or more, the one with the lower value had reached the higher measured carrier density in 26 of 26 p-type pairs, mostly against three oxides, and 36 of 47 n-type ones, and in wide gaps the limits can be too hopeful by 0.7 eV or more."}, "notes": ["The limits are from vacancies of Zn, In, Al and O; interstitial Zn, In, Al and O; the antisites O on Zn, O on Al, O on In, Zn on O, Al on O, Al on Zn, In on O, In on Zn, Zn on Al, Zn on In and In on Al. Net charges are in brackets, with any spin. With its electrons paired, each is taken at its usual charges, or, if it has none, at growing charges of both signs, up to one that is too great for it, and beyond 4 only as far as its ions' full charges lead. Unpaired electrons are tried where one of those states has a level for them. A listed state needn't be the defect's stable one anywhere in the gap, and at a high charge may include carriers that the host traps beside it. The supercell has 84 atoms, and its images lie 9.7 Å apart. There, at one mean-value k-point, away from Γ, VASP relaxed 131 defect structures with PBEsol, and then, with r²SCAN, each defect's best at each charge that it held. A relaxation stops, often at its first step in the second functional, once it is predicted to gain under 4 meV more in the first or 8 meV in the second, and that gain is counted. One that runs out of steps may have up to 50 meV left. The size correction (after Kumagai and Oba) uses a static permittivity of 8.0 to 18.5 by axis.", "A limit is the Fermi level at which the first of these native defects costs nothing, and says nothing of whether a dopant dissolves or is shallow.", "The remaining notes are on the crystal's structure and ground state.", "The gap of an oxide of Zn, Cd, In or tetravalent Sn in r²SCAN is often half the real one."], "caution": "Some of these results are doubtful; see the notes after them.", "structure": {"cell": {"a": 5.771, "b": 8.797, "c": 6.348}, "sites": [["Zn", "4c", 0, 0.3353, 0.25], ["In", "4a", 0, 0, 0], ["Al", "4c", 0, 0.6494, 0.25], ["O", "8f", 0, 0.2409, 0.5213], ["O", "8g", 0.2355, 0.5143, 0.25]], "relaxed_in": "r²SCAN", "starting_structure": "a calculated one from the Alexandria database"}, "values": {"host_band_gap_eV": 3.33, "p_type_limit_above_valence_band_eV": 1.13, "n_type_limit_below_conduction_band_eV": -0.22, "growth_for_these_limits": "the best for each doping"}, "ground_state": {"method": "r²SCAN", "program": "our DFT code", "energy_above_hull_meV_per_atom": 92, "magnetic_order": "none"}, "notes_on_the_results": {"notes": ["Aligned by the mean electrostatic potential, HSE06's valence-band top lies 0.87 eV below r²SCAN's, and its conduction-band bottom 0.22 eV above r²SCAN's, whose gap is 2.24 eV with the supercell's settings. The chemical potentials are bounded by the crystal's competing phases, calculated in our DFT code with r²SCAN at 0 K, and by O₂ at 1000 K and 1 bar, with free energies from CODATA and the NIST-JANAF tables. Any lower form of its own formula is ignored. These energies put the crystal 92 meV per atom above its competing phases of other formulas, so it is taken as level with them, which narrows the chemical potentials' range or fixes them. No growth is in equilibrium with so unstable a crystal. Its own atoms' chemical potentials are on average 0.09 eV higher than those that are used, and one element's may be many times that, which could shift a limit either way.", "p-type limit: 1.13 eV, counted from the valence-band top into the gap. With the Fermi level there, In on Zn (+) costs nothing. This is with chemical potentials, counted from the elements at 0 K, of −2.17 eV for Zn, −2.98 eV for In, −6.85 eV for Al and −1.10 eV for O, in equilibrium with O₂ gas at 1000 K and 1 bar, solid In₂O₃ from the Materials Project, solid ZnO from the Materials Project and solid ZnAl₂O₄ from the Materials Project.", "In that growth, with the Fermi level at the valence-band top, the formation energies, in the order in which the donors would pin it, are −1.13 eV for In on Zn (+), −1.05 eV for Al on Zn (+), −1.21 eV for interstitial Zn (2+), −1.88 eV for In on O (5+), −1.09 eV for interstitial Al (3+), −0.69 eV for interstitial In (3+), −0.82 eV for In on O (4+, spin 1/2), −0.47 eV for Zn on O (3+, spin 1/2), −0.08 eV for the O vacancy (2+), 0.28 eV for Zn on O (4+), 0.37 eV for In on O (3+), 1.02 eV for Al on O (5+), 2.72 eV for Al on O (4+, spin 1/2), 1.64 eV for interstitial Al (2+, spin 1/2), 2.76 eV for Al on O (3+), 2.45 eV for interstitial In (2+, spin 1/2), 2.48 eV for Zn on O (2+), 2.27 eV for the O vacancy (+, spin 1/2), 4.77 eV for In on O (2+, spin 1/2), 6.53 eV for Al on O (2+, spin 1/2), 4.42 eV for interstitial In (+), 4.75 eV for O on Zn (+, spin 1/2), 5.32 eV for O on Al (+), 7.60 eV for In on O (+), 7.93 eV for O on In (+) and 9.52 eV for Al on O (+). Where a defect costs more at a greater charge, by these energies it never takes that charge with the Fermi level in the gap. For a lower form of Zn on O (4+) and a lower form of Al on O (5+) there is only a rough estimate from PBEsol, by which each would pin the Fermi level later. In on Zn (+) has 4 O at 1.99 to 2.14 Å, where Zn had 4 O at 1.91 to 2.08 Å.", "n-type limit: −0.22 eV, counted from the conduction-band bottom into the gap, and so inside the band. Only with the Fermi level there would Zn on Al (−) cost nothing. In a gap this wide, the error in that edge leaves it open whether n-type doping is hindered. This is with chemical potentials, counted from the elements at 0 K, of −0.19 eV for Zn, 0.00 eV for In, −3.88 eV for Al and −3.08 eV for O, in equilibrium with elemental In, solid In₂O₃ from the Materials Project, solid ZnO from the Materials Project and solid ZnAl₂O₄ from the Materials Project.", "In that growth, with the Fermi level at the conduction-band bottom, the formation energies, in the order in which the acceptors would pin it, are 0.22 eV for Zn on Al (−), 0.40 eV for Zn on In (−), 1.77 eV for the Al vacancy (3−), 1.83 eV for the Zn vacancy (2−), 3.69 eV for the In vacancy (3−), 2.99 eV for the Al vacancy (2−, spin 1/2), 3.55 eV for interstitial O (2−), 6.85 eV for O on Al (3−), 2.43 eV for In on Zn (−), 5.08 eV for the In vacancy (2−, spin 1/2), 5.34 eV for O on Zn (2−), 8.13 eV for O on In (3−), 3.60 eV for the Zn vacancy (−, spin 1/2), 7.86 eV for O on Al (2−, spin 1/2), 9.05 eV for O on In (2−, spin 1/2), 4.64 eV for interstitial O (−, spin 1/2), 7.21 eV for O on Zn (−, spin 1/2), 7.50 eV for In on O (−), 9.17 eV for O on Al (−), 9.25 eV for Al on O (−) and 10.59 eV for O on In (−, spin 1). Zn on Al (−) has 4 O at 1.88 to 2.00 Å, where Al had 4 O at 1.74 to 1.81 Å.", "HSE06 often falls short in a gap this wide. DD-RSH-CAM, a hybrid whose exact exchange follows the crystal's screening in r²SCAN, puts the band edges 4.9 eV apart, by our DFT code and without spin–orbit coupling. In oxides that is often 0.5 eV or more too wide. With its edges in place of HSE06's, the same defects would give a p-type limit of 2.36 eV and an n-type limit of 0.09 eV. In our tests on four oxides and nitrides, published n-type limits lay within about 0.2 eV of DD-RSH-CAM's, and three p-type ones between the two hybrids'.", "O on Zn (2+), O on Al (3+), O on Al (2+), O on In (3+) and O on In (2+) are left out, since each doesn't hold that charge here, and takes electrons from the valence band or from distant atoms. O on Zn (4−), O on Zn (3−), O on Al (5−), O on Al (4−), O on In (5−), O on In (4−), Zn on O (2−), Zn on O (−), Al on O (3−), Al on O (2−), In on O (3−), In on O (2−), In on Al (2−) and In on Al (−) are left out, since each doesn't hold that charge here, and gives electrons to the conduction band or to distant atoms. Whether a defect holds a charge was tested only in PBEsol or r²SCAN, so a state that is left out might be held with the Fermi level between r²SCAN's band edge and HSE06's. The n-type limit lies beyond r²SCAN's own band edge, so such a state could pin the Fermi level sooner. One of the runs for O on Zn (2−) gave no usable energy, so a cheaper form may have been missed. A hole or an electron in a wide orbital that is made of a band's own states is taken to move with that band's edge from r²SCAN to HSE06. The formation energies above include that change, which is 0.22 eV for interstitial In (2+, spin 1/2), 0.45 eV for Al on O (−), 0.45 eV for In on O (−) and 0.45 eV for In on Zn (−)."]}, "run_times": {"this_property": ["Our DFT code, r²SCAN single point (14 atoms, 60 k-points): 17 s on 4 vCPUs (Intel Xeon).", "Our DFT code, HSE06 single point (14 atoms, 64 k-points): 25 s on 16 vCPUs (AMD EPYC).", "Our DFT code, r²SCAN single point with band energies (14 atoms, 180 k-points, bands at 4 k-points): 10 s on 4 vCPUs (Intel Xeon 6975P-C).", "Our DFT code, r²SCAN DFPT Γ-point phonons, permittivity and Born charges with their ground state (14 atoms, 90 k-points, further k-points of its own for the field's response): 3.3 min on 4 vCPUs (Intel Xeon Platinum 8375C).", "pydefect, finite-size charge corrections, 179 runs: 2 to 4 s each on 4 vCPUs, summing to 6.8 min.", "Our DFT code, r²SCAN DFPT permittivity and Born charges with their ground state (14 atoms, 90 k-points, further k-points of its own for the field's response): 35 s on 4 vCPUs (AMD EPYC 9R45).", "Our DFT code, RPA@r²SCAN dielectric matrix at one q-point with its ground state (14 atoms, 4 k-points, 672 empty bands, 150 eV screening cutoff): 12 s on 16 vCPUs (AMD EPYC).", "Our DFT code, DD-RSH-CAM single point (14 atoms, 64 k-points): 33 s on 16 vCPUs (AMD EPYC).", "Its runs, timed or not, include those on the perfect crystal, and any on an element, but not those behind its hull of competing phases."]}}